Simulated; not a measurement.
{"formula": "C7H11KO9S", "space_group": "P-1", "property": "spin–orbit splittings at the band edges", "method": {"name": "r²SCAN with spin–orbit coupling", "program": "dft", "known_error": "In our tests on 11 semiconductors with no atom heavier than tellurium, r²SCAN's split-off energies were typically 5% under the measured ones (in Carrier and Wei, arXiv:cond-mat/0403409), while its gaps are usually too narrow, and its spin splittings have had only one test against measurement (Sakano et al., arXiv:1205.3005)."}, "notes": ["The bands, and so the gap, were made self-consistent with spin–orbit coupling, with no atom moved.", "The crystal has an inversion, which with time reversal keeps every level twofold, so no band's spins are split.", "Coordinates of k are in the reciprocal axes of the conventional cell.", "The remaining notes are on the crystal's structure and ground state.", "The gap in r²SCAN+rVV10 is typically 20 to 30% too narrow, by our tests."], "caution": "The crystal's structure or ground state is in some doubt; see the notes after the results.", "structure": {"cell": {"a": 7.051, "b": 7.157, "c": 11.716, "alpha": 85.54, "beta": 81.96, "gamma": 72.29}, "sites": [["K", "2i", 0.2234, 0.0622, 0.0978], ["H", "2i", 0.1514, 0.8019, 0.6536], ["H", "2i", 0.2154, 0.2413, 0.616], ["H", "2i", 0.1837, 0.7357, 0.9451], ["H", "2i", 0.2203, 0.6167, 0.8346], ["H", "2i", 0.3982, 0.5731, 0.2294], ["H", "2i", 0.3651, 0.1074, 0.7789], ["H", "2i", 0.4204, 0.0985, 0.3465], ["H", "2i", 0.3669, 0.8889, 0.8049], ["H", "2i", 0.3797, 0.3188, 0.9163], ["H", "2i", 0.5083, 0.6296, 0.4122], ["H", "2i", 0.4406, 0.3552, 0.0306], ["C", "2i", 0.0035, 0.7608, 0.4923], ["C", "2i", 0.0571, 0.2693, 0.6113], ["C", "2i", 0.0838, 0.6652, 0.2946], ["C", "2i", 0.1433, 0.1713, 0.4068], ["C", "2i", 0.2098, 0.7258, 0.5005], ["C", "2i", 0.2886, 0.6278, 0.3029], ["C", "2i", 0.3507, 0.6589, 0.4044], ["O", "2i", 0.0105, 0.8064, 0.0871], ["O", "2i", 0.0901, 0.1399, 0.3154], ["O", "2i", 0.143, 0.453, 0.1152], ["O", "2i", 0.2025, 0.3743, 0.8072], ["O", "2i", 0.2322, 0.7363, 0.8632], ["O", "2i", 0.2744, 0.7535, 0.5975], ["O", "2i", 0.3307, 0.1462, 0.4202], ["O", "2i", 0.4522, 0.9729, 0.7754], ["O", "2i", 0.488, 0.2735, 0.9644], ["S", "2i", 0.0064, 0.6336, 0.1627]], "relaxed_in": "r²SCAN+rVV10", "starting_structure": "a measured one from the Crystallography Open Database"}, "values": {"r²SCAN_gap_without_the_coupling_eV": 3.44, "r²SCAN_gap_with_the_coupling_eV": 3.44, "valence_top_at": "zone-boundary point k = (0, 0.5, 0)", "conduction_bottom_at": "zone-boundary point k = (0.5, 0, 0)", "valence_spin_splitting_meV": 0, "valence_spin_splitting_coefficient_α_eV_Å": 0, "conduction_spin_splitting_meV": 0, "conduction_spin_splitting_coefficient_α_eV_Å": 0}, "ground_state": {"method": "r²SCAN+rVV10", "program": "dft", "energy_above_hull_meV_per_atom": 108, "magnetic_order": "none"}, "notes_on_the_results": {"notes": ["Without the coupling, neither edge is a threefold level that lies clear of the other bands, so no split-off energy is given.", "The remaining notes are on the crystal's structure and ground state.", "Its volume ends 8% smaller than in the measured structure from which it began."]}, "run_times": {"this_property": ["r²SCAN single point, 2 runs (58 atoms): 11 s (18 k-points) and 28 s (90 k-points) on 16 vCPUs (AMD EPYC).", "r²SCAN single point with band energies, 2 runs (58 atoms, 18 k-points): 24 s (bands at 76 k-points) and 32 s (bands at 105 k-points) on 16 vCPUs (AMD EPYC).", "r²SCAN+SOC single point with band energies (58 atoms, 18 k-points, with a search for the band edges over many further k-points): 43 s on 16 vCPUs (AMD EPYC).", "Together these used 37 vCPU-minutes."]}}